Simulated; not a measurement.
{"formula": "Ba2CuAgAs2", "space_group": "P-6m2", "property": "band gap under pressure", "method": {"name": "r²SCAN+rVV10, from cells of slightly less and more volume with the shape and atoms relaxed, at 0 K", "program": "dft", "known_error": "In our tests of r²SCAN on nine mostly stiff crystals without moments, the gap's dE/d ln V was on average 1.0 eV from the measured one and its dE/dP 7 meV per GPa, though a soft crystal's error per GPa can be many times that."}, "caution": "Some of these results are doubtful; see the notes after them.", "values": {"gap_slope_with_pressure_meV_per_GPa": -8.3, "gap_slope_with_log_volume_eV": 0.46, "least_direct_gap_slope_with_log_volume_eV": -3.59, "hydrostatic_bulk_modulus_GPa": 55.2}, "structure": {"cell": {"a": 4.481, "c": 9.016}, "sites": [["Ba", "2g", 0, 0, 0.2475], ["Cu", "1c", "1/3", "2/3", 0], ["Ag", "1f", "2/3", "1/3", 0.5], ["As", "1d", "1/3", "2/3", 0.5], ["As", "1e", "2/3", "1/3", 0]], "relaxed_in": "r²SCAN+rVV10", "starting_structure": "a calculated one from the Open Quantum Materials Database"}, "ground_state": {"method": "r²SCAN+rVV10", "program": "dft", "energy_above_hull_meV_per_atom": 22, "band_gap_eV": 0.15, "magnetic_order": "none"}, "notes_on_the_results": {"notes": ["With 1% less and more volume (steps of 0.01 in ln V), and the shape and atoms relaxed, the pressure changes by +0.56 and −0.54 GPa, which is a bulk modulus of 55.2 GPa. Each 1% of volume changes a by 0.26% and c by 0.47%.", "The r²SCAN+rVV10 gap changes by −5 meV when squeezed and by +5 meV when stretched, so dE/d ln V is 0.46 eV and dE/dP is −8.3 meV per GPa.", "The least direct gap changes by +36 meV when squeezed and by −36 meV when stretched, so its dE/d ln V is −3.59 eV and its dE/dP is 65.0 meV per GPa.", "A slope of under 1 eV in the volume is within the method's error, so even its sign is unsure.", "The remaining notes are on the crystal's structure and ground state.", "In r²SCAN+rVV10, a gap as narrow as this crystal's is often half the real one, or less."]}, "run_times": {"this_property": ["r²SCAN+rVV10 relaxation in a fixed cell, 5 runs (6 atoms, 324 k-points): from 24 s (2 steps) to 28 s (1 step) on 4 vCPUs (Intel Xeon), summing to 2.1 min.", "r²SCAN+rVV10 single point with band energies, 3 runs (6 atoms, 196 k-points, bands at 77 k-points): 23 to 25 s each on 4 vCPUs (Intel Xeon), summing to 72 s.", "Together these used 13 vCPU-minutes."]}}